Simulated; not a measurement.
{"formula": "C4H6O4Zn", "space_group": "P2_1/c", "property": "effective masses", "method": {"name": "r²SCAN+rVV10 without spin–orbit coupling or phonons, as the bare bands' conductivity masses, averaged over each edge's carriers at 300 K", "program": "The DFT code and BoltzTraP2 26.3.1"}, "notes": ["The layers lie in the bc plane.", "A carrier's mass is the harmonic mean over directions.", "The distance to the next band is the least at one k-point, among the states within 0.1 eV of the edge.", "Values are capped at 50 mₑ. A heavier mass is only rough, and the interpolation's noise can make it far too light.", "Coordinates of k are in the reciprocal axes of the conventional cell.", "The remaining notes are on the crystal's structure and ground state.", "The gap in r²SCAN+rVV10 is typically 20 to 30% too narrow, by our tests."], "caution": "Some of these results are doubtful; see the notes after them.", "values": {"electron_mass_mₑ": 4.3, "electron_masses_by_direction_mₑ": {"at 4° from the normal to the bc plane": 3.6, "across that direction": 4.8}, "electron_mass_within_layers_mₑ": 4.8, "electron_density_of_states_mass_mₑ": 5.3, "effective_density_of_conduction_states_at_300_K_per_cm3": 3.1e+20, "conduction_bottom_at": "near k = (0.59, 0, −0.3)", "distance_to_the_next_conduction_band_eV": 0.0, "hole_mass_mₑ": 4.9, "hole_masses_by_direction_mₑ": {"along c": 1.8, "along b": 26, "normal to the bc plane": "over 50"}, "hole_mass_within_layers_mₑ": 3.3, "hole_density_of_states_mass_mₑ": 8.6, "effective_density_of_valence_states_at_300_K_per_cm3": 6.3e+20, "valence_top_at": "Γ", "distance_to_the_next_valence_band_eV": 0.0}, "structure": {"cell": {"a": 14.358, "b": 4.753, "c": 8.945, "beta": 102.69}, "sites": [["Zn", "4e", 0.2499, 0.1752, 0.319], ["H", "4e", 0.0141, 0.6638, 0.8467], ["H", "4e", 0.0608, 0.6618, 0.5207], ["H", "4e", 0.1068, 0.5016, 0.9837], ["H", "4e", 0.3797, 0.8066, 0.6548], ["H", "4e", 0.4271, -0.0541, 0.2943], ["H", "4e", 0.4842, 0.6191, 0.6378], ["C", "4e", 0.0794, 0.7015, 0.9338], ["C", "4e", 0.1501, 0.6509, 0.3606], ["C", "4e", 0.3525, 0.106, 0.0758], ["C", "4e", 0.4164, 0.6034, 0.6727], ["O", "4e", 0.1358, 0.1079, 0.829], ["O", "4e", 0.2218, 0.7232, 0.8317], ["O", "4e", 0.2799, 0.2055, 0.1167], ["O", "4e", 0.3688, 0.1743, 0.9472]], "relaxed_in": "r²SCAN+rVV10", "starting_structure": "a measured one from the Crystallography Open Database"}, "ground_state": {"method": "r²SCAN+rVV10", "program": "dft", "energy_above_hull_meV_per_atom": 104, "magnetic_order": "none"}, "notes_on_the_results": {"notes": ["Holes, whose edge lies at Γ: 1.77 mₑ along c, 26.4 along b and 230 normal to the bc plane, with a harmonic mean of 4.94. Within the layers the mass runs from 1.77 mₑ along c to 26.4 along b, with a harmonic mean of 3.32. Their density-of-states mass, with all bands and valleys, is 8.57 mₑ. At the edge's own wavevector, the next band lies 0.16 eV lower. Among the states within 0.1 eV of the edge, that vertical distance falls to zero.", "The remaining notes are on the crystal's structure and ground state.", "Its volume ends 10% smaller than in the measured structure from which it began. The calculation leaves out thermal and zero-point expansion."], "on_the_method": {"known_error": "We have no test on bands as narrow as its electrons' and holes', whose masses depend strongly on the functional, and whose real carriers often hop as small polarons."}}, "run_times": {"this_property": ["r²SCAN+rVV10 single point with band energies, 7 runs (60 atoms, 18 k-points): from 8 s (bands at 2 k-points) to 1.7 min (bands at 320 k-points) on 16 vCPUs (AMD EPYC), summing to 5.6 min.", "BoltzTraP2, band interpolation and Boltzmann transport (60 atoms, 17 bands, 392 irreducible k-points): 16 s on 4 vCPUs (Intel Xeon).", "Together these used 91 vCPU-minutes."]}}